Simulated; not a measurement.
{"formula": "AuCrS2", "space_group": "R3m", "property": "refractive index and optical absorption", "method": {"name": "r²SCAN by independent particles, moved to HSE06's gap, without excitons, local fields, phonons or spin–orbit coupling", "program": "dft", "known_error": "We have no test on magnets, and in our tests on 54 other crystals with direct gaps over 1.2 eV, it missed the refractive index measured below the gap by 3% on average."}, "notes": ["In a magnet one shift for all transitions is crude, and those within an ion's own shell, which colour many such crystals, are missing.", "Spin–orbit coupling, which is left out, narrows the band gap by an estimated 0.11 eV, and may move the onsets by as much.", "HSE06 can open a false gap in a magnetic chalcogenide, pnictide or intermetallic compound of V, Cr, Fe, Co or Ni that is really a metal, or make a real gap far too wide: in one of our tests three times the measured one.", "The onsets share the error of HSE06's gap. In our tests on 44 magnetic insulators of 3d metals, HSE06 missed the measured gap, mostly an edge of absorption, by 0.7 eV on average, and was usually too wide.", "The remaining notes are on the crystal's structure and ground state.", "A real form can lie above another if it is made at high pressure or temperature. DFT can also misrank two forms, as r²SCAN puts rutile above anatase, and hcp Co above bcc.", "With spin–orbit coupling a gap in r²SCAN is usually too narrow, so it needn't be nearer the real one than the gap without.", "r²SCAN can choose the wrong magnetic order, or give one to a crystal that really has none."], "caution": "The crystal's structure or ground state is in some doubt; see the notes after the results.", "values": {"refractive_index_at_long_wavelengths": 3.24, "electronic_permittivity": 10.5, "refractive_index_at_589_nm": 3.99, "refractive_index_at_589_nm_by_polarisation": {"across c": 3.76, "along c": 4.4}, "birefringence_at_long_wavelengths": 0.333, "birefringence_at_589_nm": 0.638, "abbe_number": null, "onset_of_direct_absorption_at_1_per_μm_eV": 2.25, "onset_above_band_gap_eV": 0.5, "onset_of_direct_absorption_at_10_per_μm_eV": 2.36, "direct_absorption_at_589_nm_per_μm": 0, "efficiency_of_an_ideal_solar_cell_0.5_μm_thick_by_direct_absorption_percent": 12.9}, "structure": {"cell": {"a": 3.523, "c": 20.224}, "sites": [["Au", "3a", 0, 0, 0], ["Cr", "3a", 0, 0, 0.1577], ["S", "3a", 0, 0, 0.4248], ["S", "3a", 0, 0, 0.886]], "relaxed_in": "r²SCAN", "starting_structure": "a guess, made by putting other elements into another crystal's structure, and relaxing or resizing it with learned potentials"}, "ground_state": {"method": "r²SCAN", "program": "dft", "energy_above_hull_meV_per_atom": 176, "magnetic_order": "antiferromagnetic"}, "notes_on_the_results": {"notes": ["Every transition is moved up by 0.81 eV, which makes the least direct gap 2.25 eV, as in HSE06. The band gap in HSE06 is 1.75 eV, and without phonons nothing is absorbed between the two.", "The transition across r²SCAN's least direct gap is allowed: its Kane energy 2|p|²/m is 1.03 eV, as a mean over polarisations (0.14 across c and 2.8 along c).", "The polarisations' onsets lie close together: their spread, from where one reaches 1 per μm to where all do, is 0.04 eV.", "Up to 9 eV, the mean ε₂, smoothed by 0.1 eV, has peaks of 13 at 3.0 eV and 14 at 3.6 eV.", "The mean index rises by 0.9478 from 656 to 486 nm, for an Abbe number of 3.2, which doesn't count, since the crystal absorbs at or near those wavelengths.", "Sunlight (AM1.5G) offers 20.9 mA/cm² above the band gap of 1.75 eV, of which a film 500 nm thick on a mirror, with no reflection at its front, absorbs 9.7 by direct transitions. With only the radiative loss of a perfect absorber with that gap, a film's efficiency would be 12.9%. With so indirect a gap a real film also absorbs with a phonon's help, as silicon does, and could be far more efficient.", "The remaining notes are on the crystal's structure and ground state.", "The crystal lies 176 meV per atom above another structure of this formula, a measured one (COD 1510099) in space group R-3m.", "Without a U, the gap in r²SCAN of a compound with moments on an open d shell can be several times too narrow."]}, "run_times": {"this_property": ["HSE06 single point with band energies (8 atoms, 64 k-points, bands at 4 k-points, spin-polarised): 34 s on 16 vCPUs (AMD EPYC).", "r²SCAN single point with independent-particle optics (8 atoms, 289 k-points, 85 bands, k·p interpolation between the k-points, spin-polarised): 60 s on 4 vCPUs (AMD EPYC).", "r²SCAN single point with independent-particle optics (8 atoms, 289 k-points, 1 k-point for the optics, 22 empty bands, spin-polarised): 56 s on 4 vCPUs (AMD EPYC).", "Together these used 17 vCPU-minutes."]}}